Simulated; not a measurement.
{"formula": "TiOBr", "space_group": "Pmmn", "property": "one free layer's structure and bands, and the energy to peel it off the crystal", "method": {"name": "r²SCAN+U+rVV10 (U = 1.4 eV on Ti), with HSE06 for the gap that is marked so", "program": "dft", "known_error": "Layers with moments or a Hubbard U are all but untested against measurement, and in our tests of r²SCAN+rVV10 on others its exfoliation energies lay within the wide scatter of measurements for three crystals and 35% under the one measurement for a fourth, the gaps of 11 monolayers were on average a fifth narrower than tunnelling spectra give on a substrate (which itself narrows them), and the ionisation energies of three dichalcogenides were within 0.15 eV of the usual values on a substrate, so that with the narrow gaps their affinities came out 0.4 to 0.6 eV too large, while wide-gap BN's ionisation energy was 1.5 eV too small. Those tests were all without HSE06."}, "notes": ["The gap is called direct or indirect in the zone of the layer's magnetic cell.", "X lies along the layer's a, and Y along its b.", "Here k is in the reciprocal vectors of the layer's cell.", "The layer's gap and levels depend on the Hubbard U, and on the program: in our tests on three such layers, two programs' gaps differed by 0.03 to 0.5 eV.", "The layer's values leave out spin–orbit coupling.", "The free layer keeps the order of spins that it has within the crystal, and no other was tried.", "The shortest contact between the crystal's layers is Br–Br.", "The layer was relaxed with about 14 Å of vacuum between its images, keeping its symmetry, and wasn't tested for distortions or unstable vibrations. Its cell is converged to about 0.3% by its stress, with any steps made between relaxations in fixed cells.", "The space group and the ground state are the bulk crystal's, as are the sizes of the errors in the later notes, though their warnings about the method hold for the layer too.", "The remaining notes are on the crystal's structure and ground state.", "r²SCAN+U+rVV10 can choose the wrong magnetic order, or give one to a crystal that really has none.", "A U can give moments to a compound with one d electron that really has none, as it does the metal SrVO₃, and VO₂, whose ions really pair."], "caution": "Some of these results are doubtful; see the notes after them.", "structure": {"free_layer": {"layer_group_in_its_standard_setting": "pmmn", "cell": {"a": 3.777, "b": 7.045, "gamma": 90.0}, "columns": ["element", "x", "y", "height_Å", "moment_within_its_sphere_μB"], "atoms": [["Ti", 0.75, 0.125, -0.942, -0.68], ["Ti", 0.75, 0.625, -0.942, 0.68], ["Ti", 0.25, 0.3752, 0.942, -0.68], ["Ti", 0.25, 0.8752, 0.942, 0.68], ["O", 0.25, 0.1252, -0.42, 0.03], ["O", 0.25, 0.6252, -0.42, -0.03], ["O", 0.75, 0.375, 0.42, 0.03], ["O", 0.75, 0.875, 0.42, -0.03], ["Br", 0.75, 0.3751, -2.804, 0.0], ["Br", 0.75, 0.8751, -2.804, 0.0], ["Br", 0.25, 0.125, 2.804, 0.0], ["Br", 0.25, 0.625, 2.804, 0.0]], "relaxed_in": "r²SCAN+U+rVV10 (U = 1.4 eV on Ti)"}, "bulk_crystal": {"origin_choice": 2, "cell": {"a": 3.522, "b": 3.777, "c": 8.504}, "sites": [["Ti", "2a", 0.25, 0.25, 0.1107], ["O", "2b", 0.25, 0.75, 0.0495], ["Br", "2b", 0.25, 0.75, 0.6705]], "relaxed_in": "r²SCAN+U+rVV10 (U = 1.4 eV on Ti)", "starting_structure": "a measured one from the Crystallography Open Database"}}, "values": {"exfoliation_energy_meV_per_Å2": 15.0, "exfoliation_energy_meV_per_atom": 33, "layer_band_gap_eV": 1.34, "layer_gap_is_direct": null, "layer_least_direct_gap_eV": 1.44, "layer_least_direct_gap_at": "Y", "layer_band_gap_hse06_eV": 2.24, "layer_ionisation_energy_eV": 5.94, "layer_electron_affinity_eV": 4.6, "layer_magnetic_order": "antiferromagnetic", "layer_thickness_between_outermost_nuclei_Å": 5.61, "layer_strain_when_freed_percent": 0.0, "layer_spacing_in_the_crystal_Å": 8.5, "shortest_contact_between_layers_Å": 3.88}, "ground_state": {"method": "r²SCAN+U+rVV10", "program": "dft", "energy_above_hull_meV_per_atom": 0, "magnetic_order": "antiferromagnetic"}, "notes_on_the_results": {"notes": ["The layer's gap comes out indirect, with its valence top at a point near k = (0.17, −0.5) and its conduction bottom at Γ, but by under 0.1 eV, too little for the method to settle.", "In HSE06, by the DFT code, at the same positions and without spin–orbit coupling, the layer's gap is 2.24 eV. The crystal's gap in HSE06 is 2.20 eV.", "The cell given is the layer's magnetic one, with 2 times the area of its chemical cell.", "Its electrons with a Hubbard U keep the orbitals that they fill in the crystal.", "The remaining notes are on the crystal's structure and ground state.", "The crystal's relaxation began in space group P2_1/m with 12 atoms in the primitive cell, and ended within 0.03 Å of the higher symmetry of space group Pmmn."]}, "run_times": {"this_property": ["r²SCAN+U+rVV10 single point, 5 runs (12 atoms, spin-polarised): from 11 s to 14 s (both of those: 96 k-points) on 16 vCPUs (AMD EPYC), summing to 60 s.", "r²SCAN+U+rVV10 relaxation in a fixed cell, 4 runs (12 atoms, 24 k-points, spin-polarised, cell with vacuum): from 14 s (3 steps) to 18 s (2 steps) on 16 vCPUs (AMD EPYC), summing to 66 s.", "r²SCAN+U+rVV10 single point with band energies, 3 runs (12 atoms, 24 k-points, spin-polarised, cell with vacuum): from 20 s (bands at 17 k-points) to 39 s (bands at 78 k-points) on 16 vCPUs (AMD EPYC), summing to 92 s.", "HSE06 single point with band energies (12 atoms, 18 k-points, bands at 4 k-points, spin-polarised, cell with vacuum): 30 s on 32 vCPUs (AMD EPYC).", "HSE06 single point with band energies (12 atoms, 32 k-points, bands at 2 k-points, spin-polarised): 44 s on 16 vCPUs (AMD EPYC).", "Together these used 86 vCPU-minutes."]}}